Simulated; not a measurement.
{"formula": "MnBrCl", "space_group": "C2/m", "property": "refractive index and optical absorption", "method": {"name": "r²SCAN+U+rVV10 by independent particles, moved to HSE06's gap, without excitons, local fields, phonons or spin–orbit coupling", "program": "dft", "known_error": "We have no test on magnets, and in our tests on 54 other crystals with direct gaps over 1.2 eV, it missed the refractive index measured below the gap by 3% on average."}, "notes": ["In a magnet one shift for all transitions is crude, and those within an ion's own shell, which colour many such crystals, are missing. Local fields would lower the index and the absorption most for light polarised perpendicular to its layers. In our tests on four layered semiconductors, that index less the one within the layers was 0.2 to 0.6 too high, so a large birefringence may be half the real one, and a small one many times too small or of the wrong sign.", "The onsets share the error of HSE06's gap. We have no test on such salts of divalent manganese, and in our tests on ten ionic halides without moments, to which it gave 4 to 6 eV, HSE06 was 1.1 to 2.6 eV narrower than the measured band gap.", "The remaining notes are on the crystal's structure and ground state.", "In our tests on five chlorides and bromides, the gap in r²SCAN with a U was up to 1.5 eV too narrow.", "r²SCAN+U+rVV10 can choose the wrong magnetic order, or give one to a crystal that really has none."], "structure": {"cell": {"a": 13.605, "b": 3.78, "c": 6.514, "beta": 116.74}, "sites": [["Mn", "4i", 0.2497, 0, 0.2465], ["Br", "4i", 0.378, 0, 0.7022], ["Cl", "4i", 0.1383, 0, 0.8093]], "relaxed_in": "r²SCAN+U+rVV10 (U = 1.7 eV on Mn)", "starting_structure": "a calculated one from the Alexandria database"}, "values": {"refractive_index_at_long_wavelengths": 1.89, "electronic_permittivity": 3.56, "refractive_index_at_589_nm": 1.92, "refractive_index_at_589_nm_by_polarisation": {"nearly perpendicular to the bc plane": 1.89, "at 4° from c": 1.94, "along b": 1.94}, "birefringence_at_long_wavelengths": 0.045, "birefringence_at_589_nm": 0.05, "abbe_number": 34, "onset_of_direct_absorption_at_1_per_μm_eV": 4.89, "onset_above_band_gap_eV": 0.4, "onset_of_direct_absorption_at_10_per_μm_eV": 5.67, "direct_absorption_at_589_nm_per_μm": 0, "efficiency_of_an_ideal_solar_cell_0.5_μm_thick_by_direct_absorption_percent": 0.0}, "ground_state": {"method": "r²SCAN+U+rVV10", "program": "dft", "energy_above_hull_meV_per_atom": 2, "magnetic_order": "antiferromagnetic"}, "notes_on_the_results": {"notes": ["Every transition is moved up by 0.69 eV, which makes the least direct gap 4.50 eV, as in HSE06. That is also its band gap, to within 0.02 eV.", "The transition across r²SCAN+U+rVV10's least direct gap is forbidden or nearly so: its Kane energy 2|p|²/m is under 0.01 eV. The first transition at that point whose mean Kane energy is 1 eV or more lies 1.32 eV higher.", "Direct absorption that is under 1 per μm, but can still matter in a thick piece, begins at the least direct gap of 4.50 eV.", "The polarisations' onsets lie close together: their spread, from where one reaches 1 per μm to where all do, is 0.02 eV.", "Up to 12 eV, the mean ε₂, smoothed by 0.1 eV, has peaks of 4.1 at 6.9 eV, 5.4 at 8.4 eV and 4.9 at 10.0 eV."]}, "run_times": {"this_property": ["HSE06 single point with band energies (12 atoms, 30 k-points, bands at 6 k-points, spin-polarised): 27 s on 16 vCPUs (AMD EPYC).", "r²SCAN+U+rVV10 single point with independent-particle optics (12 atoms, 180 k-points, 133 bands, k·p interpolation between the k-points, spin-polarised): 60 s on 16 vCPUs (AMD EPYC).", "r²SCAN+U+rVV10 single point with independent-particle optics (12 atoms, 180 k-points, 1 k-point for the optics, 48 empty bands, spin-polarised): 21 s on 16 vCPUs (AMD EPYC).", "Together these used 29 vCPU-minutes."]}}